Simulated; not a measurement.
{"formula": "Ba2CoPaO6", "space_group": "Fm-3m", "property": "band gap", "method": {"name": "HSE06, without phonons or spin–orbit coupling, but for the values that name the coupling", "program": "dft", "known_error": "In our three tests on gaps that end in an empty f level, HSE06 without spin–orbit coupling lay 0 to 1.1 eV above the measured optical gap."}, "notes": ["If this gap lies between the filled and the empty d levels of Co, HSE06 may overstate it, since in pyrite it sets such levels over 1 eV farther apart than GW does (Zhang and Jiang, 2021, Front. Chem. 9, 747972).", "The remaining notes are on the crystal's structure and ground state.", "Few compounds of Pa have been made, so a missing competing phase is likelier than usual."], "values": {"band_gap_eV": 4.4, "gap_type": "direct", "valence_top_at": "X", "conduction_bottom_at": "X", "least_direct_gap_eV": 4.4, "band_gap_with_spin_orbit_eV": 4.37}, "structure": {"cell": {"a": 8.245}, "sites": [["Ba", "8c", 0.25, 0.25, 0.25], ["Co", "4a", 0, 0, 0], ["Pa", "4b", 0.5, 0.5, 0.5], ["O", "24e", 0.2375, 0, 0]], "relaxed_in": "r²SCAN+U (U = 2.3 eV on Co)", "starting_structure": "a calculated one from the Alexandria database"}, "ground_state": {"method": "r²SCAN+U", "program": "dft", "energy_above_hull_meV_per_atom": 0, "band_gap_eV": 3.04, "band_gap_with_spin_orbit_eV": 2.95, "magnetic_order": "none"}, "notes_on_the_results": {"notes": ["The gap with spin–orbit coupling is HSE06's, less the 0.03 eV that the coupling takes from the gap in r²SCAN on this structure."]}, "run_times": {"this_property": ["HSE06 single point (10 atoms, 4×4×4 k-mesh): 19 s on 16 vCPUs (Intel Xeon).", "r²SCAN single point, 2 runs (10 atoms): 7 s (4×4×4 k-mesh) and 9 s (7×7×7 k-mesh) on 4 vCPUs (Intel Xeon).", "r²SCAN single point with band energies, 2 runs (10 atoms, 4×4×4 k-mesh): 7 s (bands at 11 k-points) and 10 s (bands at 33 k-points) on 4 vCPUs (Intel Xeon).", "r²SCAN+SOC single point with band energies (10 atoms, 4×4×4 k-mesh, with a search for the band edges over many further k-points): 8 s on 16 vCPUs (Intel Xeon).", "Together these used 9.4 vCPU-minutes.", "Of these, the runs added for a hybrid functional (methods run: HSE06) used 5.1 vCPU-minutes.", "Of these, the runs added for a study of the band edges with spin–orbit coupling (methods run: r²SCAN, r²SCAN+SOC) used 4.3 vCPU-minutes.", "A calculation may also rest on runs that weren't added for it."]}}